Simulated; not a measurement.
{"formula": "Ag2GaAlSe4", "space_group": "I-4", "property": "point defect", "of": {"defect": "Se vacancy"}, "method": {"name": "r²SCAN+rVV10 supercell at one k-point, searched from several starting structures in PBEsol, corrected for its size, and set against HSE06's band edges", "program": "VASP 6.6.1, with our DFT code for the band edges and the permittivity, and pydefect 0.10.1 for the correction", "known_error": "Seven anion vacancies' levels were 0.6 eV from measured ones on average; formation energies were 0.5 eV off for Schottky and Frenkel pairs, nearly all in halides, and a like calculation of neutral oxygen vacancies was 0.8 eV off."}, "notes": ["Charges from +2 to −2 were calculated, in a supercell of 48 atoms whose images lie 10.9 Å apart. There, at one mean-value k-point, away from Γ, VASP relaxed 13 defect structures with PBEsol, and then, with r²SCAN+rVV10, the best at each charge that the defect held. A relaxation stops, often at its first step in the second functional, once it is predicted to gain under 4 meV more in the first or 8 meV in the second, and that gain is counted. One that runs out of steps may have up to 50 meV left. The size correction (after Kumagai and Oba) uses a static permittivity of 9.2 to 9.4 by axis.", "Only the nearest neighbours are listed, so longer bonds may be left out.", "The remaining notes are on the crystal's structure and ground state.", "r²SCAN+rVV10 puts Cu's and Ag's filled d levels too high, so such a compound's gap is typically 0.6 to 1.1 eV too narrow, and can close."], "structure": {"cell": {"a": 5.985, "c": 10.886}, "sites": [["Ag", "2a", 0, 0, 0], ["Ag", "2c", 0, 0.5, 0.25], ["Ga", "2b", 0, 0, 0.5], ["Al", "2d", 0, 0.5, 0.75], ["Se", "8g", 0.2163, 0.2509, 0.6259]], "relaxed_in": "r²SCAN+rVV10", "starting_structure": "a calculated one from the Open Quantum Materials Database"}, "values": {"host_band_gap_eV": 1.88, "stable_charges": [2, 0, -1], "transition_levels": [{"charges": "+2/0", "above_valence_band_eV": 0.4, "below_conduction_band_eV": 1.48}, {"charges": "0/-1", "above_valence_band_eV": 1.47, "below_conduction_band_eV": 0.41}], "formation_energy_with_fermi_level_at_valence_band_top_eV": {"+2": 1.17, "0": 1.97, "-1": 3.44, "-2": 5.38}, "formation_energy_with_fermi_level_in_mid_gap_eV": 1.97, "growth_for_these_energies": {"favours_the_defect": "most", "chemical_potentials_from_elements_at_0_K_eV": {"Se": -0.65}, "in_equilibrium_with": ["elemental Ag", "solid AgGaSe₂ from the Materials Project", "solid Ga₂Se₃ from the Materials Project"]}, "opposite_growth": {"chemical_potentials_from_elements_at_0_K_eV": {"Se": 0.0}, "in_equilibrium_with": ["elemental Se"], "adds_to_formation_energy_eV": 0.65}, "unpaired_electrons": {"+2": 0, "0": 0, "-1": 1}, "capture_of_a_carrier": {"charge_before": -1, "captures": "hole", "zero_phonon_line_eV": 1.47, "relaxation_energy_eV": 0.26, "mean_phonon_energy_meV": 22, "huang_rhys_factor": 11.4, "classical_barrier_to_nonradiative_capture_eV": 1.45, "emission_peak_if_radiative_eV": 1.22, "emission_width_at_300_K_eV": 0.28}}, "ground_state": {"method": "r²SCAN+rVV10", "program": "our DFT code", "energy_above_hull_meV_per_atom": 1, "magnetic_order": "none"}, "notes_on_the_results": {"notes": ["Aligned by the mean electrostatic potential, HSE06's valence-band top lies 0.38 eV below r²SCAN+rVV10's, and its conduction-band bottom 0.23 eV above r²SCAN+rVV10's, whose gap is 1.27 eV with the supercell's settings. Unless it is said below, a deep level stays put while those edges move, so its depth changes by that edge's shift.", "The level (+2/0) takes more than one electron at once (negative U), and there the charge +1 lies 0.79 eV higher with its electron self-trapped (and its self-interaction taken out).", "At a charge of +2, its nearest Al (at first 2.39 Å away) moves about 0.9 Å outwards, its nearest Ga (at first 2.41 Å away) moves about 0.8 Å outwards, and its 2 nearest Ag (at first 2.64 Å away) move about 0.7 Å outwards. At a charge of 0, one Ag atom nearby moves 1.3 Å towards the site, and then has 1 Ag at 2.69 Å, 2 Se at 2.77 to 2.92 Å, 1 Ga at 2.82 Å and 1 Al at 2.90 Å, while one other Ag atom moves 1.3 Å towards the site. At a charge of −1, with one unpaired electron and 46% of the atoms' spin on one Ga, one Se and one Al, one Ag atom nearby moves 1.4 Å towards the site, and then has 1 Ag at 2.68 Å, 1 Al at 2.73 Å, 2 Se at 2.77 to 2.97 Å and 1 Ga at 2.85 Å, while one other Ag atom moves 1.3 Å towards the site.", "At a charge of −2 it or the atoms near it can rearrange, but the best such structure that was found misses being stable by 0.05 eV where it comes nearest: one Ag atom nearby moves 1.5 Å towards the site, and then has 1 Ga at 2.62 Å, 1 Al at 2.64 Å, 2 Ag at 2.70 to 3.17 Å and 2 Se at 2.83 to 3.20 Å, while one other Ag atom moves 1.0 Å towards the site.", "These energies put the crystal 1 meV per atom above its competing phases of other formulas, which is within the functional's error, so it is taken as level with them, which narrows the chemical potentials' range or fixes them.", "At a charge of −1 the defect can capture a hole from the valence-band top, which frees 1.47 eV. The atoms then move, by 4.7 amu^½ Å in mass-weighted distance, and give 0.26 eV to phonons, so the emission peaks at 1.22 eV. Of that relaxation, 0.06 eV is the correction for the cell's size, mostly for the ions' polarisation beyond it. The motion and its forces are only those within the cell. By the forces that set off that motion, the phonons' mean energy is 22 meV, and so the Huang–Rhys factor is 11. That makes the band 0.18 eV wide at half its height in the cold, and 0.28 eV at 300 K. The two states' parabolas cross 1.4 eV up, which is the classical barrier to capture without light. Any error in HSE06's gap passes into these energies. Stiff modes rule the phonons' mean energy, so the Huang–Rhys factor is a lower bound. In our tests in GaN, this method's emission peaks were 0.15 to 0.9 eV too low.", "With the Fermi level at the valence-band top, the formation energy is 2.36 eV at a charge of +1. By these runs that charge is never stable."]}, "run_times": {"this_property": ["Our DFT code, r²SCAN single point, 2 runs (8 atoms): 8 s (4×4×4 k-mesh) and 15 s (200 k-points) on 4 vCPUs (AMD EPYC).", "Our DFT code, r²SCAN single point with band energies, 3 runs (8 atoms): from 9 s (4×4×4 k-mesh, bands at 3 k-points) to 21 s (4×4×4 k-mesh, bands at 62 k-points) on 4 vCPUs (AMD EPYC), summing to 40 s.", "Our DFT code, HSE06 single point with band energies (8 atoms, 75 k-points, bands at 2 k-points): 57 s on 16 vCPUs (AMD EPYC).", "Our DFT code, r²SCAN DFPT Γ-point phonons, permittivity and Born charges with their ground state (8 atoms, 128 k-points, further k-points of its own for the field's response): 78 s on 16 vCPUs (AMD EPYC).", "pydefect, finite-size charge corrections, 18 runs: 2 to 3 s each on 4 vCPUs, summing to 37 s.", "Its runs, timed or not, include those on the perfect crystal, and any on an element, but not those behind its hull of competing phases."]}}